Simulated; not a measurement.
{"material": "amorphous Sn₆₇W₁₉Ga₁₄ oxide", "family": "amorphous oxide semiconductors", "design": {"base": "Sn", "second": "Ga", "second_percent": 14, "third": "W", "third_percent": 19, "fourth": null, "fourth_percent": 0}, "nominal_atomic_percent": {"Ga": 4.49, "O": 67.95, "Sn": 21.47, "W": 6.09}, "method": "One cell of this glass, which learned potentials quenched from the melt and DFT then relaxed. One cell's values scatter about the glass's. Springs kept the hot anions from pairing. So fast a quench leaves more disorder than a real glass has, and the composition may really crystallise or unmix. VASP then calculated the cells in r²SCAN+rVV10 at one k-point, without spin. A cell counts as relaxed if no force is over 0.15 eV/Å. A learned potential proposes how the ions follow a strain or a field, and directions in which it slides are pinned. That can leave one cell's modulus a fifth too high. The moduli are Voigt's averages, an upper bound. Neighbours are counted within 1.32 times the cation's usual distance to its three nearest anions, and their means are over the cations. The mean bond length averages each kind of bond's median. The formation energy is from the elements' crystals and molecules, whose runs had their own cutoff and k-meshes, with no correction. The electrons' responses are plain r²SCAN's. The spectrum is of independent electrons on a finer mesh, with the empty bands raised by HSE06's shift. Tauc's line is fitted where α is 30,000 to 200,000 per cm, and no gap is given where it ends well below the cells' lowest transitions. The index is at 633 nm, from ε∞ in a finite field, with that spectrum's dispersion.", "check_against_measurements": {"summary": "Against measurements on dense films and bulk glasses of oxides and oxynitrides, this method's mean error, and its root-mean-square error in a change, were: density 1% low and 5% (45 cases); Young's modulus 18% low and 21% (29 cases); index 1% high and 3% (34 cases); dielectric constant κ 3% low and 37% (76 cases); Tauc gap 13% low and 23% (31 cases, and 1 with no value). Over amorphous materials of all sorts, they were 1% high and 2% for 50 bond lengths, and 1% high and 13% for 53 coordination numbers. No formation energy or thermal conductivity was compared.", "properties": {"density": {"bar": "met", "least_change_taken_as_resolved": "12%"}, "Young's modulus": {"bar": "missed, with an error in a change of 21% (23% among films), against a bar of 11% and 64% for predicting no change", "least_change_taken_as_resolved": "26%"}, "refractive index": {"bar": "missed, with an error in a change of 4.1% among films, against a bar of 3.5% and 19% for predicting no change", "least_change_taken_as_resolved": "7%"}, "dielectric constant κ": {"bar": "missed, with an error in a change of 37% (45% among films), against a bar of 15% and 90% for predicting no change", "least_change_taken_as_resolved": "57%"}, "mean bond length": {"bar": "missed, with an error in a change of 2.7% among films, against a bar of 2% and 22% for predicting no change", "least_change_taken_as_resolved": "4%"}, "mean coordination number": {"bar": "missed, with an error in a change of 13% (15% among films), against a bar of 10% and 69% for predicting no change", "least_change_taken_as_resolved": "17%"}}}, "atoms_in_the_cell": {"Ga": 4, "O": 66, "Sn": 21, "W": 6}, "density_g_per_cm3": 6.686, "youngs_modulus_gpa": 111.089, "mean_coordination": 5.742, "mean_bond_length_angstrom": 2.005, "formation_energy_ev_per_atom": -1.866, "bulk_modulus_gpa": 98.081, "shear_modulus_gpa": 42.361, "failures": [], "structure_from_the_learned_potential": {"cubic_cell_side_angstrom": 10.731, "positions_angstrom": {"Ga": [[5.836, 6.354, 2.686], [7.429, 2.162, 7.792], [2.266, 2.26, 2.602], [6.137, 9.304, 2.347]], "O": [[7.824, 3.902, 8.805], [0.813, 8.184, 9.756], [4.067, 1.987, 5.643], [3.47, 7.685, 9.484], [0.573, 2.579, 2.306], [10.288, 0.277, 0.72], [2.681, 4.24, 1.152], [9.452, 5.289, 6.236], [7.435, 6.105, 7.379], [0.285, 10.422, 7.883], [4.371, 10.643, 7.832], [4.782, 8.994, 0.896], [5.288, 7.994, 3.42], [9.455, 0.878, 3.437], [4.814, 10.709, 2.586], [9.092, 6.686, 9.709], [0.533, 1.914, 5.141], [6.317, 4.228, 5.542], [7.56, 8.736, 6.282], [6.035, 0.126, 5.373], [10.561, 4.113, 10.142], [7.276, 0.063, 7.682], [6.167, 8.703, 9.062], [2.287, 0.68, 3.708], [2.431, 5.283, 9.496], [9.821, 7.703, 6.888], [7.725, 1.563, 9.578], [5.318, 5.651, 9.246], [5.692, 2.971, 7.8], [3.105, 3.561, 3.574], [9.999, 5.929, 1.654], [10.005, 7.076, 4.44], [2.238, 2.624, 7.215], [8.312, 2.197, 6.131], [3.804, 5.04, 6.534], [4.03, 5.882, 3.679], [8.955, 3.872, 4.033], [1.9, 7.311, 4.547], [1.234, 9.871, 5.621], [2.465, 10.204, 10.568], [9.516, 10.485, 5.58], [6.806, 2.129, 3.747], [7.308, 10.195, 0.993], [7.707, 5.12, 0.578], [9.48, 8.261, 1.527], [5.134, 7.352, 6.5], [8.568, 2.57, 1.282], [9.025, 9.573, 9.399], [6.904, 7.427, 1.205], [3.317, 1.564, 1.294], [6.219, 4.502, 2.594], [5.47, 3.165, 0.35], [0.228, 9.561, 3.108], [7.301, 6.143, 4.05], [4.566, 6.085, 1.034], [1.087, 4.608, 5.633], [3.95, 9.437, 5.48], [2.009, 7.108, 1.771], [10.303, 3.326, 7.7], [7.636, 9.701, 3.439], [3.293, 2.865, 9.425], [1.097, 5.186, 3.182], [5.159, 0.532, 10.25], [0.837, 1.691, 9.865], [0.518, 5.824, 8.098], [2.106, 7.511, 7.185]], "Sn": [[10.402, 2.448, 0.624], [9.325, 5.116, 8.34], [3.877, 7.531, 4.933], [9.257, 9.571, 7.374], [5.644, 5.256, 7.248], [7.183, 10.364, 9.738], [0.591, 6.589, 6.002], [2.84, 3.634, 5.537], [4.212, 0.387, 4.469], [0.467, 10.334, 9.799], [9.077, 10.175, 2.054], [5.707, 9.415, 6.92], [0.282, 7.486, 2.797], [10.067, 3.392, 5.697], [7.328, 3.224, 10.672], [4.049, 1.82, 7.801], [8.226, 6.932, 5.642], [7.861, 0.626, 4.726], [5.273, 7.439, 10.379], [1.301, 3.431, 8.852], [4.137, 4.418, 10.436]], "W": [[0.479, 0.157, 4.499], [7.142, 3.89, 4.006], [3.954, 0.005, 0.679], [2.622, 5.482, 2.468], [1.904, 7.047, 8.911], [8.661, 6.607, 0.703]]}}, "structure_relaxed_by_dft": {"cubic_cell_side_angstrom": 10.699, "positions_angstrom": {"Ga": [[5.799, 6.326, 2.701], [7.429, 2.153, 7.769], [2.27, 2.261, 2.576], [6.123, 9.277, 2.338]], "O": [[7.783, 3.911, 8.766], [0.815, 8.162, 9.724], [4.064, 1.981, 5.631], [3.48, 7.664, 9.438], [0.563, 2.564, 2.311], [10.254, 0.282, 0.719], [2.67, 4.189, 1.162], [9.406, 5.272, 6.205], [7.407, 6.119, 7.369], [0.274, 10.409, 7.859], [4.322, 10.59, 7.799], [4.76, 8.969, 0.884], [5.256, 7.984, 3.413], [9.435, 0.883, 3.438], [4.8, 10.689, 2.565], [9.052, 6.687, 9.673], [0.566, 1.928, 5.12], [6.335, 4.211, 5.54], [7.542, 8.721, 6.263], [6.007, 0.09, 5.355], [10.504, 4.11, 10.115], [7.236, 0.088, 7.661], [6.154, 8.678, 9.031], [2.287, 0.672, 3.681], [2.425, 5.267, 9.472], [9.798, 7.672, 6.884], [7.78, 1.564, 9.562], [5.314, 5.618, 9.242], [5.68, 2.954, 7.793], [3.111, 3.556, 3.57], [10.003, 5.932, 1.642], [9.956, 7.086, 4.418], [2.216, 2.607, 7.198], [8.287, 2.195, 6.092], [3.801, 5.002, 6.548], [4.016, 5.86, 3.71], [8.933, 3.867, 3.995], [1.875, 7.302, 4.507], [1.246, 9.825, 5.604], [2.455, 10.178, 10.54], [9.502, 10.454, 5.57], [6.769, 2.085, 3.726], [7.283, 10.191, 0.999], [7.702, 5.097, 0.595], [9.449, 8.248, 1.517], [5.116, 7.331, 6.478], [8.524, 2.558, 1.313], [8.992, 9.535, 9.381], [6.882, 7.421, 1.185], [3.33, 1.583, 1.264], [6.179, 4.466, 2.584], [5.455, 3.136, 0.356], [0.245, 9.537, 3.096], [7.269, 6.121, 4.018], [4.534, 6.061, 1.058], [1.084, 4.609, 5.617], [3.896, 9.418, 5.459], [2.013, 7.08, 1.756], [10.254, 3.314, 7.676], [7.627, 9.648, 3.442], [3.283, 2.844, 9.401], [1.09, 5.161, 3.178], [5.167, 0.54, 10.179], [0.829, 1.694, 9.833], [0.522, 5.803, 8.074], [2.113, 7.482, 7.137]], "Sn": [[10.357, 2.449, 0.631], [9.289, 5.123, 8.308], [3.847, 7.523, 4.925], [9.231, 9.532, 7.36], [5.646, 5.209, 7.249], [7.162, 10.348, 9.712], [0.581, 6.577, 5.974], [2.823, 3.616, 5.532], [4.2, 0.388, 4.448], [0.466, 10.31, 9.771], [9.049, 10.155, 2.051], [5.68, 9.372, 6.911], [0.297, 7.472, 2.79], [10.036, 3.383, 5.669], [7.31, 3.216, 10.642], [4.037, 1.806, 7.79], [8.188, 6.913, 5.612], [7.834, 0.605, 4.724], [5.268, 7.409, 10.351], [1.282, 3.427, 8.826], [4.118, 4.388, 10.417]], "W": [[0.484, 0.159, 4.491], [7.12, 3.847, 3.981], [3.96, 0.017, 0.661], [2.628, 5.451, 2.47], [1.907, 7.024, 8.872], [8.639, 6.602, 0.704]]}}, "run_times": ["melt and quench on the learned potential PET-MAD-S 1.6 (with VASP's single points, to correct its pressure), 6 runs (97 to 102 atoms): 1,702 to 4,173 s each on 16 vCPUs (AMD EPYC, Intel Xeon).", "r²SCAN+rVV10 relaxation in VASP, 6 runs (97 to 102 atoms): 664 to 4,640 s each on 16 vCPUs (AMD EPYC).", "r²SCAN response to a field in VASP, 4 runs (97 to 102 atoms): 1,592 to 5,229 s each on 16 vCPUs (AMD EPYC, Intel Xeon).", "r²SCAN+rVV10 force constants in VASP, 4 runs (97 to 102 atoms): 1,202 to 1,780 s each on 16 vCPUs (AMD EPYC).", "r²SCAN+rVV10 elastic constants in VASP, 6 runs (97 to 102 atoms): 1,630 to 3,623 s each on 16 vCPUs (AMD EPYC, Intel Xeon).", "HSE06 levels in VASP, 4 runs (97 to 102 atoms): 233 to 321 s each on 16 vCPUs (AMD EPYC, Intel Xeon).", "r²SCAN optical spectrum in VASP, 4 runs (97 to 102 atoms): 1,280 to 2,338 s each on 16 vCPUs (AMD EPYC, Intel Xeon)."]}